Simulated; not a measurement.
{"formula": "TlScSnF6", "space_group": "P3", "property": "spin–orbit splittings at the band edges", "method": {"name": "r²SCAN with spin–orbit coupling", "program": "dft", "known_error": "In our tests on 11 semiconductors with no atom heavier than tellurium, r²SCAN's split-off energies were typically 5% under the measured ones (in Carrier and Wei, arXiv:cond-mat/0403409), while its gaps are usually too narrow, and its spin splittings have had only one test against measurement (Sakano et al., arXiv:1205.3005)."}, "notes": ["The bands, and so the gap, were made self-consistent with spin–orbit coupling, with no atom moved.", "Coordinates of k are in the reciprocal axes of the conventional cell.", "The remaining notes are on the crystal's structure and ground state.", "The gap of a halide in r²SCAN is typically 25 to 35% too narrow, by our tests.", "With spin–orbit coupling a gap in r²SCAN is usually too narrow, so it needn't be nearer the real one than the gap without."], "values": {"r²SCAN_gap_without_the_coupling_eV": 4.9, "r²SCAN_gap_with_the_coupling_eV": 4.72, "valence_top_at": "near k = (0.67, −0.33, 0.46)", "conduction_bottom_at": "K", "valence_spin_splitting_meV": 4, "conduction_spin_splitting_meV": 150}, "structure": {"cell": {"a": 5.994, "c": 5.048}, "sites": [["Tl", "1a", 0, 0, 0], ["Sc", "1b", "1/3", "2/3", 0.4274], ["Sn", "1c", "2/3", "1/3", 0.4904], ["F", "3d", 0.1278, 0.7786, 0.631], ["F", "3d", 0.4788, 0.0139, 0.2161]], "relaxed_in": "r²SCAN", "starting_structure": "a calculated one from the Alexandria database"}, "ground_state": {"method": "r²SCAN", "program": "dft", "energy_above_hull_meV_per_atom": 65, "magnetic_order": "none"}, "notes_on_the_results": {"notes": ["Without the coupling, neither edge is a threefold level that lies clear of the other bands, so no split-off energy is given.", "Spins at the valence edge: the band's two branches lie 3.7 meV apart. The edge is a valley away from the k-points at which time reversal makes them meet, so it has no linear coefficient.", "Spins at the conduction edge: the band's two branches lie 147 meV apart, with their spins along [0 0 1]. The edge is a valley away from the k-points at which time reversal makes them meet, so it has no linear coefficient. Of such points the band comes nearest to the edge at M, 178 meV higher, near which its branches part by 2αk, with α of 0.41 eV Å roughly along [0 1 0], 0.28 roughly along [1 1 3], and next to nothing at right angles to both."]}, "run_times": {"this_property": ["r²SCAN+SOC single point with band energies (9 atoms, 80 k-points, with a search for the band edges over many further k-points): 19 s on 16 vCPUs (Intel Xeon)."]}}